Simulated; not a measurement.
{"formula": "Hf2O(PO4)2", "space_group": "C2/m", "property": "thermal expansion", "method": {"name": "the quasi-harmonic approximation to first order (Grüneisen's relation), by finite displacements in r²SCAN", "program": "The DFT code for the forces and stresses, with our own scripts for the phonons and their sums", "known_error": "In our test of r²SCAN on 31 insulators without moments, mostly simple and all bonded in three dimensions, which left out unsettled results, the mean coefficient near 300 K was typically 9% from the measured one, and nine in ten were within 20%."}, "notes": ["Wavevectors q are in the reciprocal axes of the conventional cell.", "The values leave out spin–orbit coupling.", "The remaining notes are on the crystal's structure and ground state.", "The gap in r²SCAN is typically 20 to 30% too narrow, by our tests."], "values": {"mean_linear_expansion_at_300_K_1e-6_per_K": null}, "structure": {"cell": {"a": 13.692, "b": 6.59, "c": 10.075, "beta": 131.69}, "sites": [["Hf", "4i", 0.0571, 0, 0.4028], ["Hf", "4i", 0.3158, 0, 0.8649], ["P", "4i", 0.1698, 0, 0.0427], ["P", "4i", 0.4075, 0, 0.6639], ["O", "4i", 0.0327, 0, 0.8566], ["O", "4i", 0.1142, 0, 0.6565], ["O", "4i", 0.2667, 0, 0.5963], ["O", "4i", 0.2732, 0, 0.025], ["O", "4i", 0.4847, 0, 0.8668], ["O", "8j", 0.0696, 0.3108, 0.3965], ["O", "8j", 0.1849, 0.1899, 0.1422]], "relaxed_in": "r²SCAN", "starting_structure": "a calculated one from the Materials Project"}, "ground_state": {"method": "r²SCAN", "program": "dft", "energy_above_hull_meV_per_atom": 0, "magnetic_order": "none"}, "notes_on_the_results": {"notes": ["The expansion isn't settled, since its modes vary so much over the zone that these wavevectors don't stand for them, to judge by the learned potentials PET-OMAD and PET-MAD, on structures that the potentials relaxed and DFT didn't. The numbers that follow may be far off, and aren't counted as results. The phonons are frozen waves at 2 special wavevectors, in supercells of up to 52 atoms, with the crystal pulled and pushed by up to 0.8%. As a check, a set that samples the zone more coarsely (one special wavevector, in a supercell of 52 atoms) gives a mean coefficient of 0.4 × 10⁻⁶/K and a mean Grüneisen parameter of 0.05, both at 300 K. In one direction the two sets' coefficients differ by up to 1.2 × 10⁻⁶/K. Both sets were chosen from the lattice alone, since none of the learned potentials could guide the choice.", "At 300 K the mean linear coefficient is 1.1 × 10⁻⁶/K: 3.8 along a, −3.9 along b and 7.1 along c. The mean coefficient is 0.5 at 200 K, 1.6 at 400 K, 1.9 at 500 K, 2.3 at 700 K, 2.5 at 1000 K and 2.6 at 1300 K, and averages 2.1 from 300 to 1000 K. The modes and the stiffness are kept as at 0 K, so above 300 K a real crystal's coefficient usually rises further than these do. At 100 K these wavevectors give −0.4, which may be far off, since they stand poorly for the lowest modes.", "At 300 K the coefficient is the mean Grüneisen parameter, 0.12, times the heat capacity, 2.09 J/(K cm³), over three times the bulk modulus, 70.7 GPa by Reuss's bound, all at the volume that zero-point motion gives at 0 K. The first two multiply to the thermal pressure coefficient, by which the pressure rises at fixed volume: 0.24 MPa/K. The full quasi-harmonic approximation, which lets the crystal soften as it swells and here, as a simplification, takes each frequency as a straight line in the strain, gives 1.2 × 10⁻⁶/K, and in insulators tends to overshoot.", "The lowest third of the modes, at 153 cm⁻¹ on average and with 52% of their kinetic energy on O, have a Grüneisen parameter of −0.22, and add −1.0 × 10⁻⁶/K to the mean coefficient. For the middle third (394 cm⁻¹, 84% on O) those are 0.47 and 1.7, and for the highest (897 cm⁻¹, 72% on O) 0.31 and 0.4. In the coarser set of wavevectors the parameters differ from these by up to 0.13, and the frequencies by up to 4%.", "Modes with a negative Grüneisen parameter, which stiffen as the crystal swells, take 2.1 × 10⁻⁶/K from the mean coefficient, which is 64% of what the rest adds. In the coarser set that share is 87%. They lie at 125 cm⁻¹ on average, with 58% of their kinetic energy on O.", "In so low a symmetry the expansion's principal directions needn't be the cell's axes. The three principal coefficients are −3.9, 0.3 and 7.1 × 10⁻⁶/K at 300 K. The lowest lies at 90° to a, 0° to b and 90° to c, and the highest at 44° to a, 90° to b and 4° to c. At that rate β changes by +0.22° for each 1000 K.", "Zero-point motion changes the static crystal's volume by +0.48%, and warming to 300 K by a further +0.01%, which makes 13.12 Å³ per atom. That takes the bulk modulus from the static crystal's 70.4 GPa to 70.6. The heat capacity at 300 K is 16.5 J/(K·mol of atoms) at constant volume, and 16.5 at constant pressure.", "The calculated modes' frequencies follow, in cm⁻¹ at the volume of 0 K, with each one's Grüneisen parameter under an even pressure in brackets. At q = (0, 0, 1/2), which stands for 50.0% of the zone: 47 (−1.61), 61 (−0.68), 61 (−0.07), 66 (−1.20), 71 (−2.62), 90 (−2.83), 93 (−0.53), 102 (1.28), 110 (−1.28), 117 (1.06), 120 (0.06), 129 (0.29), 147 (−1.13), 151 (1.19), 152 (0.55), 162 (0.31), 170 (1.01), 181 (−0.05), 200 (0.65), 213 (−0.99), 216 (−1.29), 227 (−0.30), 228 (0.23), 229 (−0.09), 240 (−1.01), 248 (0.23), 259 (1.01), 259 (0.21), 264 (0.16), 289 (1.10), 291 (0.57), 291 (1.01), 297 (0.55), 304 (0.63), 314 (0.59), 317 (0.49), 334 (0.59), 339 (0.15), 371 (0.13), 371 (0.30), 405 (−0.04), 413 (0.08), 439 (0.30), 462 (0.58), 463 (0.47), 478 (0.45), 520 (0.62), 526 (0.71), 543 (0.05), 543 (0.03), 550 (0.11), 561 (0.06), 564 (0.01), 570 (0.40), 602 (0.03), 610 (0.20), 622 (0.13), 629 (0.36), 645 (0.61), 658 (0.34), 674 (0.42), 720 (0.90), 953 (0.26), 1008 (0.27), 1010 (0.38), 1018 (0.22), 1024 (0.33), 1031 (0.08), 1031 (0.48), 1031 (0.49), 1048 (0.22), 1060 (0.17), 1069 (0.19), 1110 (0.41), 1113 (0.74), 1114 (0.77), 1178 (0.33), 1186 (0.16). At q = (1/2, 1/2, 1/2), which stands for 50.0% of the zone: 57 (−0.95), 60 (0.37), 93 (1.04), 107 (−0.95), 116 (0.17), 128 (0.05), 129 (0.78), 139 (−0.31), 146 (−0.71), 146 (−0.07), 147 (−0.08), 149 (−0.42), 160 (−0.66), 160 (0.56), 170 (0.89), 174 (−0.91), 178 (−0.17), 184 (−0.48), 189 (−0.45), 193 (0.07), 208 (−0.02), 208 (−0.31), 216 (0.01), 222 (0.04), 226 (−0.30), 239 (0.37), 250 (0.71), 258 (0.46), 276 (0.28), 279 (1.22), 282 (0.66), 295 (0.88), 308 (0.88), 324 (0.66), 337 (1.02), 340 (1.07), 371 (0.54), 374 (−0.07), 380 (−0.02), 383 (0.42), 386 (0.15), 397 (0.18), 423 (0.48), 446 (0.39), 469 (0.53), 474 (0.44), 516 (0.65), 520 (0.85), 536 (0.11), 543 (0.06), 554 (0.01), 555 (0.02), 558 (0.01), 568 (0.14), 607 (0.03), 610 (0.08), 624 (0.12), 624 (0.48), 650 (0.60), 654 (0.25), 671 (0.37), 709 (0.92), 948 (0.26), 976 (0.37), 1013 (0.22), 1015 (0.30), 1018 (0.25), 1029 (0.30), 1030 (0.35), 1031 (0.28), 1051 (0.14), 1055 (0.12), 1080 (0.49), 1089 (0.52), 1125 (0.29), 1167 (0.35), 1189 (0.56), 1253 (0.46).", "In DFT the crystal has no imaginary mode at the wavevectors that were calculated for these numbers, at the volume that it has at rest. It is stable throughout the zone in the learned potentials PET-OMAD, PET-MAD and PET-OMat, on structures that the potentials relaxed and DFT didn't. Left out are defects, melting and other changes of phase, and any anharmonicity beyond the modes' shift with strain.", "A separate calculation of its harmonic spectrum, by frozen waves, found no imaginary mode at its own wavevectors."]}, "run_times": {"this_property": ["The learned potential PET-OMAD, relaxation, and quasi-harmonic phonons in supercells (26-atom unit cell): 5.0 min on 16 vCPUs (AMD EPYC).", "The learned potential PET-MAD, relaxation, and quasi-harmonic phonons in supercells (26-atom unit cell): 7.0 min on 16 vCPUs (AMD EPYC).", "The learned potential PET-OMat, relaxation, and quasi-harmonic phonons in supercells (26-atom unit cell): 5.0 min on 16 vCPUs (AMD EPYC).", "r²SCAN single point, 80 runs (26 atoms, 60 k-points): 21 to 38 s each on 4 vCPUs (AMD EPYC), summing to 36 min.", "r²SCAN single point, 504 runs (52 atoms, 18 k-points): 10 to 31 s each on 16 vCPUs, summing to 2.7 h.", "Together these used 49 vCPU-hours."]}}